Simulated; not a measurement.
{"formula": "CsRbHfO3", "space_group": "Cmcm", "property": "spin–orbit splittings at the band edges", "method": {"name": "r²SCAN with spin–orbit coupling", "program": "dft", "known_error": "In our tests on 11 semiconductors with no atom heavier than tellurium, r²SCAN's split-off energies were typically 5% under the measured ones (in Carrier and Wei, arXiv:cond-mat/0403409), while its gaps are usually too narrow, and its spin splittings have had only one test against measurement (Sakano et al., arXiv:1205.3005)."}, "notes": ["The bands, and so the gap, were made self-consistent with spin–orbit coupling, with no atom moved.", "The crystal has an inversion, which with time reversal keeps every level twofold, so no band's spins are split.", "Coordinates of k are in the reciprocal axes of the conventional cell.", "The remaining notes are on the crystal's structure and ground state.", "The gap in r²SCAN is typically 20 to 30% too narrow, by our tests."], "caution": "The crystal's structure or ground state is in some doubt; see the notes after the results.", "structure": {"cell": {"a": 6.685, "b": 12.963, "c": 5.928}, "sites": [["Cs", "4c", 0, 0.2504, 0.25], ["Rb", "4c", 0, 0.5867, 0.25], ["Hf", "4c", 0, 0.9512, 0.25], ["O", "4c", 0, 0.8032, 0.25], ["O", "8e", 0.1956, 0, 0]], "relaxed_in": "r²SCAN", "starting_structure": "a calculated one, made by putting other elements into a structure from the Materials Project or the Crystallography Open Database and relaxing it with the learned potential PET-OMat"}, "values": {"r²SCAN_gap_without_the_coupling_eV": 4.01, "r²SCAN_gap_with_the_coupling_eV": 4.0, "valence_top_at": "zone-boundary point k = (0, 1, 0)", "conduction_bottom_at": "Γ", "valence_spin_splitting_meV": 0, "valence_spin_splitting_coefficient_α_eV_Å": 0, "conduction_spin_splitting_meV": 0, "conduction_spin_splitting_coefficient_α_eV_Å": 0}, "ground_state": {"method": "r²SCAN", "program": "dft", "energy_above_hull_meV_per_atom": 20, "magnetic_order": "none"}, "notes_on_the_results": {"notes": ["Without the coupling, neither edge is a threefold level that lies clear of the other bands, so no split-off energy is given.", "The remaining notes are on the crystal's structure and ground state.", "The crystal lies 20 meV per atom above another structure of this formula, one from our own calculations in space group P2_1/m."]}, "run_times": {"this_property": ["r²SCAN+SOC single point with band energies (12 atoms, 36 k-points, with a search for the band edges over many further k-points): 20 s on 16 vCPUs (Intel Xeon)."]}}